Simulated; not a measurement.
{"formula": "BaRhIrGe2", "space_group": "I-4m2", "property": "relaxed structure and formation energy", "method": {"name": "r²SCAN", "program": "our DFT code", "known_error": "On alloys and other crystals with few anions or none in our tests, it missed measured formation enthalpies by 0.05 eV per atom and volumes by 1.5% on average. Its competing phases and elements may have used one too. Put on one zero, their energies agreed within 0.13 meV per atom in nine of ten, but about one magnetic run in fifty ended in another state."}, "notes": ["A learned potential took the relaxation's first steps, and DFT finished it. No distortion of lower symmetry was looked for, except any that an order of spins or orbitals brings, so the crystal may be unstable against one.", "The values with spin–orbit coupling rest on a further run, with no atom moved. All the others leave it out. In our tests on six compounds, our DFT code and VASP differed by 0.01 eV per atom on average in the coupling's effect on the formation energy.", "The hull is built from a list of measured and predicted phases of these elements, in the same method. Most of those were relaxed by a learned potential and then loosely by DFT, which in a few left the potential's cell as it was.", "In our tests the cohesive energies of 22 transition metals missed by 0.4 eV per atom on average, and a compound carries its elements' errors in proportion.", "The states at the Fermi level are averaged over about 0.1 eV.", "The formation energy is relative to bcc Ba, fcc Rh, fcc Ir and diamond Ge.", "Our list of phases has no other structure of this formula, so none was compared."], "structure": {"cell": {"a": 4.188, "c": 12.196}, "sites": [["Ba", "2a", 0, 0, 0], ["Rh", "2c", 0, 0.5, 0.25], ["Ir", "2d", 0, 0.5, 0.75], ["Ge", "4e", 0, 0, 0.3526]], "relaxed_in": "r²SCAN", "before_relaxation": {"source": "a calculated one from the Open Quantum Materials Database", "space_group": "I-4m2", "cell": {"a": 4.23, "c": 12.105}, "sites": [["Ba", "2a", 0, 0, 0], ["Rh", "2c", 0, 0.5, 0.25], ["Ir", "2d", 0, 0.5, 0.75], ["Ge", "4e", 0, 0, 0.3553]]}}, "values": {"formation_energy_eV_per_atom": -0.767, "energy_above_hull_meV_per_atom": 0, "cohesive_energy_eV_per_atom": 5.24, "band_gap_eV": 0.0, "states_at_fermi_level_per_eV_per_atom": 0.21, "unenhanced_sommerfeld_coefficient_mJ_per_K2_per_mol_of_atoms": 0.5, "density_g_per_cm3": 8.97, "volume_Å3_per_atom": 21.39, "magnetic_order": "none", "formation_energy_with_spin_orbit_eV_per_atom": -0.756, "band_gap_with_spin_orbit_eV": 0.0, "states_at_fermi_level_with_spin_orbit_per_eV_per_atom": 0.22, "dimensions_of_bonding": 3, "is_polar": false, "nearest_neighbours_Å": {"Ir–Ge": 2.44, "Rh–Ge": 2.44, "Ba–Ge": 3.46}, "neighbours": {"Ba": "8 Ge at 3.46 Å, 4 Rh at 3.70 Å, 4 Ir at 3.70 Å and 4 Ba at 4.19 Å", "Rh": "4 Ge at 2.44 Å, 4 Ir at 2.96 Å and 4 Ba at 3.70 Å", "Ir": "4 Ge at 2.44 Å, 4 Rh at 2.96 Å and 4 Ba at 3.70 Å", "Ge": "2 Rh at 2.44 Å, 2 Ir at 2.44 Å and 4 Ba at 3.46 Å"}, "shortest_distances_of_other_pairs_Å": {"Ge–Ge": 3.59}, "lowest_mixture_of_other_formulas": [{"formula": "Ba2Rh3IrGe4", "space_group": "P-4m2", "share_of_atoms": 0.667, "formation_energy_eV_per_atom": -0.795, "structure_is_by_analogy": true}, {"formula": "BaIr2Ge2", "space_group": "P2_1/c", "share_of_atoms": 0.333, "formation_energy_eV_per_atom": -0.701, "structure_is_by_analogy": true}], "energy_above_that_mixture_meV_per_atom": -3}, "notes_on_the_results": {"notes": ["The relaxed crystal is itself among the listed phases, one from Alexandria.", "No lower state came from starting with parallel or opposed spins.", "Its electrons could fill whole bands, but these overlap the next by at least 1.45 eV."]}, "run_times": {"relaxation_and_ground_state": ["The learned potential PET-MAD, first guess at the structure, which DFT may not use (5 atoms): 19 s on 4 vCPUs (Intel Xeon).", "Our DFT code, r²SCAN single point, 8 runs: from 10 s (5 atoms, 288 k-points, light settings) to 35 s (10 atoms, 144 k-points, spin-polarised, light settings) on 4 vCPUs (AMD EPYC), summing to 2.4 min.", "Our DFT code, r²SCAN single point (10 atoms, 144 k-points, spin-polarised, light settings): 16 s on 16 vCPUs (AMD EPYC).", "Our DFT code, r²SCAN relaxation (5 atoms, 400 k-points, 6 steps): 23 s on 4 vCPUs (AMD EPYC).", "Our DFT code, r²SCAN single point with band energies (5 atoms, 400 k-points, bands at 184 k-points): 28 s on 4 vCPUs (AMD EPYC).", "Our DFT code, r²SCAN single point with density of states (5 atoms, 243 k-points, 1,944-point k-mesh for the density of states): 24 s on 4 vCPUs (AMD EPYC).", "Our DFT code, r²SCAN+SOC single point with density of states (5 atoms, 243 k-points, 1,944-point k-mesh for the density of states): 21 s on 16 vCPUs (AMD EPYC).", "Together these used 26 vCPU-minutes."]}}